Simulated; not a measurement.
{"formula": "Ba2YPuS6", "space_group": "P2_1/c", "property": "electric field gradients and quadrupole couplings", "method": {"name": "r²SCAN+rVV10", "program": "dft", "known_error": "In our tests on 74 crystals, none a known magnet or with a U, 83 quadrupole couplings lay typically 10% from the measured ones, but small ones can be far off, and in four salts with nearly degenerate d orbitals Fe's Mössbauer splittings were mostly 1.6 to 3 times too large."}, "notes": ["The gradients are for atoms at rest. Vzz is the tensor's principal value of largest size. A coupling is the size of eQVzz/h, for the isotope's tabulated quadrupole moment Q (Stone, IAEA, INDC(NDS)-0833, 2021). A site's number counts its element's sites in the structure's order.", "Spin–orbit coupling is left out, which can move the gradients at and beside Pu. In our tests it moved some heavy elements' by next to nothing, and Bi's in Bi₂Se₃ by over half.", "The gradients are those of the magnetic state, whose order, uneven filling of the orbitals or slight distortion can give a site a gradient or an asymmetry that the structure's symmetry forbids. Where it makes a site's atoms differ, the largest is given. An NQR line leaves out the hyperfine field of that order, which would split it.", "The remaining notes are on the crystal's structure and ground state.", "A partly filled 5f shell has several states in r²SCAN, and a calculation can end in one that is up to 0.1 eV per atom above the lowest, with another gap and another ranking of the magnetic orders.", "r²SCAN puts the filled 5f levels of plutonium too high and the empty ones too low, so the real gap may be much wider than r²SCAN's.", "r²SCAN+rVV10 can choose the wrong magnetic order, or give one to a crystal that really has none."], "caution": "Some of these results are doubtful; see the notes after them.", "values": {"sites": {"Ba": {"Vzz_1e21_V_per_m2": -4.32, "asymmetry": 0.36, "isotope": "137Ba", "quadrupole_coupling_size_MHz": 24.6, "highest_NQR_line_MHz": 12.6}, "Y": {"Vzz_1e21_V_per_m2": 1.0, "asymmetry": 0.56}, "Pu": {"Vzz_1e21_V_per_m2": null}, "S1": {"Vzz_1e21_V_per_m2": 2.42, "asymmetry": 0.23, "Vzz_axis": "at 14° to its shortest bond (to Pu)", "isotope": "33S", "quadrupole_coupling_size_MHz": 4.07, "highest_NQR_line_MHz": 2.05}, "S2": {"Vzz_1e21_V_per_m2": 2.2, "asymmetry": 0.95, "Vzz_axis": "towards a neighbouring Pu", "isotope": "33S", "quadrupole_coupling_size_MHz": 3.7, "highest_NQR_line_MHz": 2.11}, "S3": {"Vzz_1e21_V_per_m2": -2.5, "asymmetry": 0.89, "Vzz_axis": "at 81° to its shortest bond (to Pu)", "isotope": "33S", "quadrupole_coupling_size_MHz": 4.19, "highest_NQR_line_MHz": 2.35}}}, "structure": {"cell": {"a": 7.145, "b": 7.385, "c": 12.497, "beta": 124.89}, "sites": [["Ba", "4e", 0.2653, 0.0601, 0.7492], ["Y", "2a", 0, 0, 0], ["Pu", "2d", 0.5, 0, 0.5], ["S", "4e", 0.1713, 0.0172, 0.255], ["S", "4e", 0.2517, 0.6991, 0.0438], ["S", "4e", 0.3473, 0.2086, 0.0436]], "relaxed_in": "r²SCAN+rVV10", "starting_structure": "a calculated one from the Alexandria database"}, "ground_state": {"method": "r²SCAN+rVV10", "program": "dft", "energy_above_hull_meV_per_atom": 75, "magnetic_order": "antiferromagnetic"}, "notes_on_the_results": {"notes": ["In 10²¹ V/m², Vzz comes out as −3.2 (asymmetry 0.71) at Pu. That isn't given as a value, since the f shell may be partly filled, and this calculation can't be relied on for which of its orbitals are filled.", "By Löwdin's projections, S1's p orbital along the axis of Vzz holds 1.47 electrons, and the two across it 1.58 each on average; S2's p orbital along the axis of Vzz holds 1.48 electrons, and the two across it 1.58 each on average; S3's p orbital along the axis of Vzz holds 1.60 electrons, and the two across it 1.52 each on average. These counts move charge from anions to cations, so they compare only between sites with like neighbours, and to about 0.03 electron. In our tests an imbalance of under 0.2 electron followed the gradient poorly.", "Where the asymmetry is near 1, Vzz's sign and axis say little.", "The remaining notes are on the crystal's structure and ground state.", "The ground state's moments on plutonium are the spins alone, without the orbital moments that spin–orbit coupling brings. The real moments on plutonium, and their order, may be quite different, or they may vanish."]}, "run_times": {"this_property": ["r²SCAN+rVV10 single point with electric field gradients (40 atoms, 36 k-points, spin-polarised): 5.3 min on 16 vCPUs (Intel Xeon).", "r²SCAN+rVV10 single point (40 atoms, 36 k-points, spin-polarised): 4.1 min on 16 vCPUs (Intel Xeon).", "Together these used 2.5 vCPU-hours."]}}